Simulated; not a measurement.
{"formula": "Sr3MgTc2O9", "space_group": "P-3m1", "property": "a calculation that gave no result", "of": {"calculation": "magnetocrystalline anisotropy", "settings": {"functional": "r2SCAN", "self-consistent": false}}, "method": {"name": "magnetocrystalline anisotropy, for the crystal as relaxed in r²SCAN", "program": "dft"}, "notes": ["The remaining notes are on the crystal's structure and ground state.", "r²SCAN can choose the wrong magnetic order, or give one to a crystal that really has none."], "caution": "The crystal's structure or ground state is in some doubt; see the notes after the results.", "structure": {"cell": {"a": 5.57, "c": 6.835}, "sites": [["Sr", "1a", 0, 0, 0], ["Sr", "2d", "1/3", "2/3", 0.3424], ["Mg", "1b", 0, 0, 0.5], ["Tc", "2d", "1/3", "2/3", 0.8306], ["O", "3e", 0.5, 0, 0], ["O", "6i", 0.171, 0.829, 0.6733]], "relaxed_in": "r²SCAN", "starting_structure": "a calculated one from the Alexandria database"}, "ground_state": {"method": "r²SCAN", "program": "dft", "energy_above_hull_meV_per_atom": 0, "magnetic_order": "antiferromagnetic", "kind_of_order_is_decided_in_this_method": false}, "notes_on_the_results": {"notes": ["The anisotropy is not settled, since second variation couldn't be solved, and self-consistent runs alone aren't made for an order of so low a symmetry. The finest k-mesh has 135 points, with a smearing of 0.1 eV.", "The remaining notes are on the crystal's structure and ground state.", "The magnetic order is in doubt, since the runs that ranked the orders may have filled the orbitals differently.", "In its magnetic order, a distortion strains the crystal by up to 1.7% and shifts atoms by up to 0.02 Å, which is averaged out in the structure that is given.", "Without a U, the gap in r²SCAN of a compound with moments on an open d shell can be several times too narrow."]}, "run_times": {"this_calculation": ["r²SCAN single point with force-theorem magnetic anisotropy, stopped by an error (30 atoms, 135 k-points, spin-polarised): 2.4 min on 16 vCPUs (Intel Xeon).", "r²SCAN single point (30 atoms, 135 k-points, spin-polarised): 2.1 min on 16 vCPUs (Intel Xeon).", "pymatgen, Ewald sums of magnetic dipoles: 1 s on 4 vCPUs (AMD EPYC).", "Together these used 72 vCPU-minutes."]}}